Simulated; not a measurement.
{"formula": "C32H32ClN4O4Ru2", "space_group": "I-4", "property": "band gap and magnetic moments under pressure", "method": {"name": "r²SCAN+rVV10, from cells of slightly less and more volume with the shape and atoms relaxed, at 0 K", "program": "dft", "known_error": "In our tests of r²SCAN on nine mostly stiff crystals without moments, the gap's dE/d ln V was on average 1.0 eV from the measured one and its dE/dP 7 meV per GPa, though a soft crystal's error per GPa can be many times that, and those tests say nothing of a magnet's slopes."}, "notes": ["Its molecules, chains or layers are only weakly bound to one another, so the modulus, and any slope per GPa, is rough.", "The remaining notes are on the crystal's structure and ground state.", "Without a U, the gap in r²SCAN+rVV10 of a compound with moments on an open d shell can be several times too narrow.", "r²SCAN+rVV10 can choose the wrong magnetic order, or give one to a crystal that really has none."], "caution": "Some of these results are doubtful; see the notes after them.", "values": {"gap_slope_with_pressure_meV_per_GPa": -6.6, "gap_slope_with_log_volume_eV": 0.11, "least_direct_gap_slope_with_log_volume_eV": 0.11, "log_moment_slope_with_log_volume": null, "hydrostatic_bulk_modulus_GPa": 16.5}, "structure": {"cell": {"a": 13.975, "c": 7.362}, "sites": [["N", "8g", 0.0564, 0.1345, 0.3543], ["H", "8g", -0.0084, 0.7656, 0.9775], ["H", "8g", -0.0061, 0.5882, -0.0578], ["H", "8g", 0.0026, 0.3505, 0.5526], ["H", "8g", 0.0769, 0.1718, 0.243], ["H", "8g", 0.1223, 0.7541, 0.5969], ["H", "8g", 0.1402, 0.8531, 1.0309], ["H", "8g", 0.1487, 0.697, 0.3889], ["H", "8g", 0.1474, 0.3103, 0.9032], ["Ru", "4e", 0, 0, 0.3448], ["C", "8g", 0.0585, 0.7264, 0.9827], ["C", "8g", 0.06, 0.6277, -0.0391], ["C", "8g", 0.0779, 0.1749, 0.5092], ["C", "8g", 0.0796, 0.353, 0.5364], ["C", "8g", 0.1301, 0.2678, 0.5141], ["C", "8g", 0.1433, 0.7765, 1.0075], ["C", "8g", 0.1773, 0.7141, 0.5239], ["C", "8g", 0.2299, 0.2684, 0.4928], ["O", "8g", 0.0568, 0.1345, 0.6606], ["Cl", "2a", 0, 0, 0]], "relaxed_in": "r²SCAN+rVV10", "starting_structure": "a measured one from the Crystallography Open Database"}, "ground_state": {"method": "r²SCAN+rVV10", "program": "dft", "energy_above_hull_meV_per_atom": 165, "band_gap_eV": 1.31, "magnetic_order": "antiferromagnetic"}, "notes_on_the_results": {"notes": ["With 2% less and more volume (steps of 0.02 in ln V), and the shape and atoms relaxed, in the same magnetic order, the pressure changes by +0.36 and −0.30 GPa, which is a bulk modulus of 16.5 GPa. Each 1% of volume changes a by 0.34% and c by 0.33%.", "The r²SCAN+rVV10 gap changes by −2 meV when squeezed and by +2 meV when stretched, so dE/d ln V is 0.11 eV and dE/dP is −6.6 meV per GPa.", "The gap stays direct, so the least direct gap has nearly the same slope.", "The moments are too weak for a slope, at 0.045 μB per atom. From the squeezed cell to the stretched one, the integral of the spin density's size is 0.044, 0.045 and 0.045 μB per atom.", "A slope of under 1 eV in the volume is within the method's error, so even its sign is unsure.", "The remaining notes are on the crystal's structure and ground state.", "The ground state leaves out spin–orbit coupling, which is strong on Ru, and can change or remove the moments, and with them the order and any gap."]}, "run_times": {"this_property": ["r²SCAN+rVV10 relaxation in a fixed cell, 9 runs (150 atoms, 40 k-points, spin-polarised): from 5.7 min (4 steps) to 12 min (10 steps) on 16 vCPUs (AMD EPYC), summing to 79 min.", "r²SCAN+rVV10 single point with band energies, 3 runs (150 atoms, 40 k-points, spin-polarised): from 3.2 min (bands at 17 k-points) to 5.8 min (bands at 41 k-points) on 16 vCPUs (AMD EPYC), summing to 13 min.", "Together these used 25 vCPU-hours."]}}